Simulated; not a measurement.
{"material": "amorphous Si₉₅H₅ at 2.266 g/cm³", "family": "covalent amorphous films", "design": {"base": "Si", "second": "H", "second_percent": 5, "third": null, "third_percent": 0, "fourth": null, "fourth_percent": 0, "packing": 98}, "nominal_atomic_percent": {"H": 5.0, "Si": 95.0}, "method": "One cell of this glass, which learned potentials quenched from the melt and DFT then relaxed. One cell's values scatter about the glass's. Springs hindered gas molecules from forming while it was hot, and where there is Si they also hinder any O from bonding to C or H. The density is an input. So fast a quench leaves far more dangling bonds than a real film has, and the composition may really crystallise or unmix. VASP then calculated the cells in r²SCAN+rVV10 at one k-point, without spin. A cell counts as relaxed if no force is over 0.15 eV/Å. A learned potential proposes how the ions follow a strain or a field, and directions in which it slides are pinned. That can leave one cell's modulus a fifth too high. The moduli are Voigt's averages, an upper bound. Neighbours are counted within 0.4 Å of the sum of their covalent radii but not across four-membered rings, and their means are over the atoms other than hydrogen. The mean bond length averages each kind of bond's median, and leaves out bonds to hydrogen. The formation energy is from the elements' crystals and molecules, whose runs had their own cutoff and k-meshes, with no correction. The electrons' responses are plain r²SCAN's. The spectrum is of independent electrons on a finer mesh, with the empty bands raised by HSE06's shift. The index is at 633 nm, from ε∞ in a finite field, with that spectrum's dispersion. A defect's absorption can pull a cell's index below √ε∞.", "check_against_measurements": {"summary": "Against measurements on deposited films, at their measured densities, this method's mean error, and its root-mean-square error in a change, were: Young's modulus 15% high and 31% (9 cases, and 4 with no value); index 31% high and 76% (10 cases, and 7 with no value); dielectric constant κ 4% low and 23% (13 cases, and 1 with no value). Over amorphous materials of all sorts, they were 1% high and 2% for 50 bond lengths, and 1% high and 13% for 53 coordination numbers. The index did no better than predicting no change. No formation energy or thermal conductivity was compared.", "properties": {"Young's modulus": {"bar": "missed, with an error in a change of 31%, against a bar of 22% and 143% for predicting no change", "least_change_taken_as_resolved": "37%"}, "dielectric constant κ": {"bar": "missed, with an error in a change of 23%, against a bar of 15% and 40% for predicting no change", "least_change_taken_as_resolved": "27%"}, "mean bond length": {"bar": "missed, with an error in a change of 2.7% among films, against a bar of 2% and 22% for predicting no change", "least_change_taken_as_resolved": "4%"}, "mean coordination number": {"bar": "missed, with an error in a change of 13% (15% among films), against a bar of 10% and 69% for predicting no change", "least_change_taken_as_resolved": "17%"}}, "failed": {"refractive index": "an error in a change of 76%, against a bar of 3.5% and 18% for predicting no change"}}, "atoms_in_the_cell": {"H": 4, "Si": 98}, "density_g_per_cm3": 2.266, "youngs_modulus_gpa": 112.187, "mean_coordination": 3.98, "mean_bond_length_angstrom": 2.36, "formation_energy_ev_per_atom": 0.257, "pressure_gpa": -0.557, "bulk_modulus_gpa": 72.126, "shear_modulus_gpa": 45.209, "hse06_gap_between_levels_at_gamma_ev": 0.366, "failures": ["It gave no response to a field. Its gap in r²SCAN is under 0.25 eV, which is too narrow for a finite field."], "structure_from_the_learned_potential": {"cubic_cell_side_angstrom": 12.641, "positions_angstrom": {"H": [[9.035, 5.638, 5.014], [5.74, 5.857, 2.61], [9.119, 8.328, 4.341], [7.909, 4.625, 7.297]], "Si": [[4.519, 7.78, 12.147], [0.197, 6.159, 8.606], [3.184, 11.147, 10.422], [7.251, 5.961, 7.375], [2.51, 9.939, 3.005], [6.202, 8.748, 3.334], [3.956, 5.098, 7.169], [1.714, 8.437, 6.859], [3.261, 6.99, 1.368], [8.822, 7.473, 10.132], [8.692, 4.892, 3.757], [0.949, 6.581, 4.708], [10.884, 1.448, 4.331], [7.671, 12.37, 1.779], [8.058, 3.195, 9.503], [11.268, 9.852, 2.062], [8.833, 2.588, 4.168], [10.481, 7.908, 11.762], [4.039, 1.929, 4.963], [5.447, 3.202, 11.994], [7.526, 9.402, 10.6], [3.04, 1.954, 8.987], [11.944, 2.45, 7.712], [8.01, 1.838, 6.234], [7.312, 1.915, 2.505], [2.723, 5.174, 11.356], [8.021, 9.313, 4.632], [9.735, 11.127, 7.34], [8.956, 7.544, 7.788], [9.872, 7.942, 1.455], [8.786, 12.554, 8.944], [5.378, 5.962, 8.865], [12.625, 11.168, 12.005], [3.885, 11.324, 6.627], [4.88, 1.368, 10.607], [11.442, 9.828, 8.503], [1.612, 11.728, 6.732], [11.285, 7.671, 7.538], [9.586, 1.966, 8.058], [0.875, 9.869, 1.164], [4.719, 7.747, 4.766], [4.243, 2.813, 7.167], [12.375, 8.361, 5.566], [11.058, 9.95, 10.814], [2.828, 0.997, 0.944], [1.254, 11.331, 4.385], [10.357, 11.906, 5.161], [4.102, 2.966, 1.252], [6.44, 0.544, 9.024], [10.422, 5.7, 2.334], [12.547, 2.719, 0.925], [12.315, 6.525, 12.104], [6.458, 2.518, 7.829], [4.602, 8.166, 8.623], [5.613, 5.856, 5.673], [4.871, 11.517, 8.696], [7.472, 7.762, 1.418], [6.308, 4.95, 3.651], [5.333, 2.88, 3.242], [1.118, 10.125, 8.338], [8.018, 9.562, 6.982], [4.779, 10.702, 2.975], [11.817, 10.29, 4.304], [9.08, 0.035, 12.569], [4.917, 12.338, 4.824], [6.358, 9.184, 12.585], [1.424, 0.527, 2.916], [1.738, 3.372, 10.324], [1.187, 3.884, 2.49], [11.322, 4.612, 0.407], [9.071, 11.169, 10.82], [7.115, 12.393, 5.597], [5.115, 5.55, 11.222], [7.484, 3.235, 0.534], [12.374, 2.964, 5.349], [12.226, 4.937, 3.802], [2.729, 4.803, 1.04], [1.258, 7.733, 0.507], [2.75, 7.653, 3.537], [1.823, 2.4, 4.239], [7.181, 5.551, 0.073], [1.314, 1.741, 11.935], [11.061, 11.96, 0.902], [1.037, 0.806, 8.26], [8.869, 2.236, 11.574], [3.902, 9.0, 6.521], [4.236, 12.358, 12.204], [12.233, 4.025, 9.463], [8.421, 11.491, 3.911], [11.872, 0.975, 2.273], [6.316, 9.708, 8.661], [1.461, 6.977, 10.526], [1.159, 12.469, 10.47], [1.804, 6.076, 6.891], [5.77, 11.252, 0.939], [3.134, 8.717, 10.441], [8.423, 5.253, 10.683], [10.389, 3.981, 11.061]]}}, "structure_relaxed_by_dft": {"cubic_cell_side_angstrom": 12.641, "positions_angstrom": {"H": [[9.037, 5.682, 5.007], [5.744, 5.863, 2.607], [9.137, 8.312, 4.33], [7.899, 4.584, 7.285]], "Si": [[4.536, 7.79, 12.153], [0.181, 6.137, 8.573], [3.141, 11.131, 10.401], [7.246, 5.93, 7.398], [2.52, 9.95, 3.045], [6.204, 8.763, 3.327], [3.939, 5.063, 7.159], [1.687, 8.442, 6.867], [3.292, 6.981, 1.386], [8.843, 7.464, 10.133], [8.695, 4.92, 3.754], [0.943, 6.56, 4.708], [10.873, 1.451, 4.344], [7.672, 12.368, 1.78], [8.028, 3.206, 9.506], [11.264, 9.87, 2.077], [8.831, 2.616, 4.172], [10.502, 7.913, 11.749], [4.034, 1.895, 4.946], [5.465, 3.204, 12.029], [7.539, 9.396, 10.593], [3.039, 1.925, 8.99], [11.942, 2.444, 7.706], [8.01, 1.856, 6.225], [7.312, 1.92, 2.507], [2.709, 5.156, 11.336], [8.039, 9.302, 4.631], [9.722, 11.114, 7.333], [8.952, 7.519, 7.787], [9.886, 7.974, 1.439], [8.771, 12.55, 8.937], [5.354, 5.939, 8.862], [12.635, 11.194, 12.03], [3.893, 11.323, 6.595], [4.9, 1.36, 10.627], [11.463, 9.835, 8.502], [1.625, 11.734, 6.721], [11.266, 7.669, 7.543], [9.58, 1.971, 8.057], [0.897, 9.921, 1.197], [4.746, 7.736, 4.778], [4.231, 2.77, 7.15], [12.364, 8.349, 5.565], [11.085, 9.955, 10.822], [2.816, 1.01, 0.946], [1.246, 11.35, 4.396], [10.358, 11.898, 5.162], [4.098, 2.964, 1.268], [6.42, 0.517, 9.028], [10.414, 5.732, 2.324], [12.545, 2.724, 0.93], [12.35, 6.556, 12.142], [6.446, 2.502, 7.819], [4.598, 8.148, 8.61], [5.623, 5.831, 5.686], [4.847, 11.501, 8.684], [7.475, 7.798, 1.412], [6.307, 4.945, 3.644], [5.33, 2.871, 3.25], [1.153, 10.132, 8.378], [8.01, 9.531, 6.984], [4.785, 10.71, 2.967], [11.816, 10.28, 4.32], [9.073, 0.054, 12.553], [4.958, 12.326, 4.802], [6.361, 9.205, 12.571], [1.423, 0.553, 2.932], [1.747, 3.355, 10.317], [1.194, 3.892, 2.472], [11.316, 4.618, 0.417], [9.089, 11.172, 10.812], [7.158, 12.388, 5.603], [5.092, 5.524, 11.216], [7.51, 3.254, 0.555], [12.374, 2.973, 5.344], [12.222, 4.925, 3.782], [2.725, 4.808, 1.024], [1.287, 7.776, 0.546], [2.753, 7.654, 3.553], [1.826, 2.44, 4.246], [7.184, 5.566, 0.093], [1.277, 1.737, 11.931], [11.049, 11.981, 0.911], [1.027, 0.79, 8.265], [8.877, 2.251, 11.567], [3.882, 8.994, 6.513], [4.207, 12.347, 12.203], [12.24, 4.014, 9.455], [8.439, 11.476, 3.899], [11.857, 0.983, 2.287], [6.315, 9.696, 8.658], [1.436, 6.959, 10.487], [1.154, 12.484, 10.48], [1.806, 6.073, 6.88], [5.759, 11.277, 0.933], [3.139, 8.716, 10.437], [8.407, 5.257, 10.684], [10.397, 3.991, 11.05]]}}, "run_times": ["melt and quenches on learned NEPs in LAMMPS, and an anneal on PET-MAD-S 1.6, 6 runs (101 to 106 atoms): 3,440 to 3,745 s each on 4 vCPUs (AMD EPYC).", "r²SCAN+rVV10 relaxation in VASP, 6 runs (101 to 106 atoms): 165 to 576 s each on 16 vCPUs (AMD EPYC, Intel Xeon).", "r²SCAN response to a field in VASP (106 atoms): 1,841 s on 16 vCPUs (AMD EPYC).", "r²SCAN+rVV10 force constants in VASP (106 atoms): 480 s on 16 vCPUs (AMD EPYC).", "r²SCAN+rVV10 elastic constants in VASP, 6 runs (101 to 106 atoms): 391 to 703 s each on 16 vCPUs (AMD EPYC, Intel Xeon).", "HSE06 levels in VASP, 4 runs (101 to 106 atoms): 95 to 107 s each on 16 vCPUs (AMD EPYC, Intel Xeon).", "r²SCAN optical spectrum in VASP, 4 runs (101 to 106 atoms): 164 to 452 s each on 16 vCPUs (AMD EPYC, Intel Xeon).", "r²SCAN response to a field in VASP, with no result, 3 runs: 39 to 64 s each on 16 vCPUs (AMD EPYC, Intel Xeon)."]}